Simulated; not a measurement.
{"formula": "CdSbAt", "space_group": "P2_1/m", "property": "band gap under pressure", "method": {"name": "r²SCAN+rVV10, from cells of slightly less and more volume with the shape and atoms relaxed, at 0 K", "program": "dft", "known_error": "In our tests of r²SCAN on nine mostly stiff crystals without moments, the gap's dE/d ln V was on average 1.0 eV from the measured one and its dE/dP 7 meV per GPa, though a soft crystal's error per GPa can be many times that."}, "notes": ["Its molecules, chains or layers are only weakly bound to one another, so the modulus, and any slope per GPa, is rough.", "The remaining notes are on the crystal's structure and ground state.", "Nearly all the compounds of At from which the hull is built are copies of like elements' compounds, so a missing competing phase is likelier than usual.", "Spin–orbit coupling, left out unless a result names it, is strong in At. In our r²SCAN tests it raised four astatides' formation energies by 0.2 eV per At atom, lowered KAtF₄'s by as much, and narrowed the astatides' gaps by up to 0.9 eV.", "The ground state's two gaps alone don't show whether spin–orbit coupling has inverted the bands.", "With spin–orbit coupling a gap in r²SCAN+rVV10 is usually too narrow, unless the bands are inverted, so it needn't be nearer the real one than the gap without."], "caution": "Some of these results are doubtful; see the notes after them.", "values": {"gap_slope_with_pressure_meV_per_GPa": 413, "gap_slope_with_log_volume_eV": -5.33, "least_direct_gap_slope_with_log_volume_eV": -5.33, "hydrostatic_bulk_modulus_GPa": 12.9}, "structure": {"cell": {"a": 4.885, "b": 4.328, "c": 11.493, "beta": 105.67}, "sites": [["Cd", "2e", 0.1828, 0.25, 0.2084], ["Sb", "2e", 0.592, 0.25, 0.0823], ["At", "2e", 0.8421, 0.25, 0.6247]], "relaxed_in": "r²SCAN+rVV10", "starting_structure": "a guess, made by putting other elements into another crystal's structure, with its cell estimated from like compounds, by learned potentials and a fit to DFT's volumes"}, "ground_state": {"method": "r²SCAN+rVV10", "program": "dft", "energy_above_hull_meV_per_atom": 38, "band_gap_eV": 0.4, "band_gap_with_spin_orbit_eV": 0.22, "magnetic_order": "none"}, "notes_on_the_results": {"notes": ["With 2% less and more volume (steps of 0.02 in ln V), and the shape and atoms relaxed, the pressure changes by +0.27 and −0.25 GPa, which is a bulk modulus of 12.9 GPa. Each 1% of volume changes a by 0.29%, b by 0.12% and c by 0.41%, and the angles too.", "The r²SCAN+rVV10 gap changes by +115 meV when squeezed and by −98 meV when stretched, so dE/d ln V is −5.33 eV and dE/dP is 413.1 meV per GPa.", "The gap stays direct, so the least direct gap has nearly the same slope.", "Spin–orbit coupling may invert the bands, and these values, which leave it out, could then be far off.", "The remaining notes are on the crystal's structure and ground state.", "In r²SCAN+rVV10, a gap as narrow as this crystal's is often half the real one, or less."]}, "run_times": {"this_property": ["r²SCAN+rVV10 relaxation in a fixed cell, 9 runs (6 atoms, 168 k-points): from 21 s (1 step) to 85 s (7 steps) on 16 vCPUs, summing to 7.6 min.", "r²SCAN+rVV10 single point with band energies, 3 runs (6 atoms, 100 k-points, bands at 41 k-points): 15 to 41 s each on 4 vCPUs, summing to 95 s.", "Together these used 2.1 vCPU-hours."]}}